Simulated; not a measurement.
{"formula": "CaEuTe2", "space_group": "R-3m", "property": "optical response and colour of a metal", "method": {"name": "r²SCAN+rVV10", "program": "dft", "known_error": "In our tests on 21 metals, its reflectance near 633 nm missed the measured one by 4 percentage points in the median, but by 19 to 28 in copper, TiN and AuAl₂, and in an earlier test by 38 in VN."}, "notes": ["The spectrum is that of independent particles, without local fields or spin–orbit coupling. The free electrons' damping isn't calculated, but taken as 0.1 eV. The transitions between bands are smeared by 0.1 eV, and their lifetimes, which would smooth peaks and dips, are left out.", "A reflectance is a flat surface's at normal incidence, and the colour is that of its mirror reflection in daylight. They and ε are means over polarisations. The film is free-standing and has that mean ε, and the sunlight is AM1.5G. The sphere is far smaller than the wavelength, and a value for a range is a mean over photon energy.", "These are the figures of the magnetic order that is given, and can change much with that order. The plasma energy and colour can be far off if the moments are false. r²SCAN+rVV10 misplaces the f levels of Eu, so the transitions from or to them are unreliable.", "The remaining notes are on the crystal's structure and ground state.", "r²SCAN can make the volume of a compound of divalent Eu 5% too small."], "caution": "Some of these results are doubtful; see the notes after them.", "structure": {"cell": {"a": 4.55, "c": 22.297}, "sites": [["Ca", "3a", 0, 0, 0], ["Eu", "3b", 0, 0, 0.5], ["Te", "6c", 0, 0, 0.2526]], "relaxed_in": "r²SCAN+rVV10", "starting_structure": "a calculated one from the Alexandria database"}, "values": {"unscreened_plasma_energy_of_free_electrons_eV": null, "polarisation_of_plasmon_and_onset": "none, as they are those of the mean ε", "lowest_plasmon_eV": null, "interband_onset_eV": null, "reflectance_percent": {"450 nm": 27, "550 nm": 22, "633 nm": 20, "650 nm": 20}, "permittivity_at_633_nm": {"ε1": 6.8, "ε2": 0.84}, "interband_ε2": {"0.5 eV": 3.6, "0.75 eV": 2.5, "1 eV": 2.0, "1.25 eV": 1.7, "1.5 eV": 1.6, "2 eV": 0.79, "3 eV": 3.9, "5 eV": 7.8}, "colour_CIELAB": {"L*": 54, "a*": 1, "b*": -8, "C*": 8}, "sunlight_absorbed_by_an_opaque_piece_percent": 78, "daylight_through_a_10_nm_film_percent": 81, "width_of_hyperbolic_range_eV": 0.0, "absorption_of_a_small_sphere_in_water_um2_per_um3": {"400 to 700 nm": 2.7, "700 to 1350 nm": 2.3}, "mean_interband_ε2_from_800_to_2500_nm": 2.1}, "ground_state": {"method": "r²SCAN+rVV10", "program": "dft", "energy_above_hull_meV_per_atom": 7, "magnetic_order": "ferromagnetic", "kind_of_order_is_decided_in_this_method": false}, "notes_on_the_results": {"notes": ["In this method it is a semimetal, whose few free carriers depend on how the Fermi level is smeared. Their plasma energy comes out about 0.4 eV, which is too rough to count as a value, and the plasmon gets none either.", "Up to 8 eV, the mean ε₂ of the transitions between bands has local peaks of 11 at 5.6 eV and 8.0 at 7.0 eV. It is already over 1 at 0.3 eV, the lowest energy that is looked at, so no onset is given. But it falls under 1 higher up. Counting only energies below 5 eV, it stays there longest from 1.85 eV, and that stretch ends at 2.61 eV.", "Between 0.5 and 5 eV, a small sphere of it in water absorbs with its most prominent peak at 1.60 eV, where its cross-section for each volume is 2.6 μm² per μm³ and ε is 6.3 + 1.7i for the polarisation that absorbs most. By 5 eV that cross-section has risen further, to 30. The sphere's plasmon needs ε₁ near −3.5 and a small ε₂.", "From 6.52 eV to 6.87 eV, ε₁ is negative for one polarisation and positive for another. But to count as hyperbolic it has to be larger in size than ε₂ in both, and no such range is 0.05 eV wide. Within that stretch it comes nearest at 6.57 eV, where ε is −0.28 + 6.6i across c and 0.30 + 6.4i along c.", "The remaining notes are on the crystal's structure and ground state.", "The magnetic order is undecided, since the lowest states are too close to rank with confidence.", "r²SCAN puts europium's filled 4f states too high, which often closes a gap, and then makes its magnetic order unreliable. In that functional the crystal's electrons nearly fill whole bands, so the real one may well be a semiconductor.", "Spin–orbit coupling takes the ground state's density of states at the Fermi level from 0.11 to 1.06 per eV per atom. So large a change may come from a sharp peak, and is then unreliable.", "r²SCAN+rVV10 can choose the wrong magnetic order in a metal."]}, "run_times": {"this_property": ["r²SCAN+rVV10 single point with independent-particle optics (4 atoms, 1,936 k-points, 968-point k-mesh for the optics, 88 bands, k·p interpolation between the k-points, spin-polarised): 56 s on 16 vCPUs (AMD EPYC)."]}}